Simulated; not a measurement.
{"title": "S in place of Si, by its depth in Cl-covered Si(001)-2×1", "sort": "surface segregation", "process": "epitaxy on Si from the vapour, or its doping, pretreatment or contamination", "equation": "S (deep) + Si (shallow) → S (shallow) + Si (deep)", "surface": "Cl-covered Si(001)-2×1: rows of dimers, eight to a cell. Each dangling bond bears Cl.", "series": [{"series": "surface segregation, as the dopant changes (crystal: Si; face: (001)-2×1; cover: Cl)", "what_changes": "the dopant", "here": "S"}, {"series": "surface segregation, as the cover changes (dopant: S; crystal: Si; face: (001)-2×1)", "what_changes": "the cover", "here": "Cl"}, {"series": "surface segregation, as the crystal changes (dopant: S; face: (001)-2×1; cover: Cl)", "what_changes": "the crystal", "here": "Si"}, {"series": "surface segregation, as the face changes (dopant: S; crystal: Si; cover: Cl)", "what_changes": "the face", "here": "(001)-2×1"}], "method": {"slab": "The slab has 14 atomic layers, and was built at the bulk's r²SCAN+rVV10 lattice constants. Its lowest two layers are held, as is the underside's ending of H. The top's reconstruction and cover were chosen, and weren't tested against others. The dopant was relaxed from the lattice's sites, and from those with four neighbours in the lattice also with one bond stretched. No other form, such as an interstitial, was searched for. For this record DFT relaxed all but the 64 held atoms of the slab's 272 (Si₂₂₃H₃₂SCl₁₆), in a periodic cell of 15.37 by 15.37 Å at 90° (2.36 nm²) that is 32.5 Å high.", "dft": "Plane-wave PAW DFT in our DFT code, with a cutoff of 510 eV (around which the plane waves fade out), the single k-point (0.25, 0.25), Gaussian smearing of 0.02 eV and a dipole correction. Each gas is one molecule in a box, at the same cutoff. Structures were converged on r²SCAN+rVV10's own forces, to 0.03 eV/Å unless a doubt says otherwise, by our optimiser, in which a learned potential only chooses the next point. Each energy is then a single point with a search for lower electronic states, magnetic ones included. The values in HSE06-D3(BJ), rev-vdW-DF2, RPBE and ωB97M-V are such single points on r²SCAN+rVV10's structures, and not those methods' own minima or saddles. RPBE has no dispersion term, so can put a state that dispersion binds, as it does a large adsorbed molecule, far too high.", "search": "Each slab was relaxed by DFT from the built lattice, with no search for rebuilt forms, so a lower form may exist."}, "known_errors": ["This sort of step missed our check against measurements. Against 6 measured segregation enthalpies on Si(001) and Ge(001), r²SCAN+rVV10 was off by 0.29 eV on average (53% of their mean size), and too low in 4. On the same structures the error was 0.30 eV (53%) in HSE06-D3(BJ), 0.26 eV (47%) in rev-vdW-DF2, 0.28 eV (51%) in RPBE. Of 9 differences over 0.3 eV between those cases, r²SCAN+rVV10 had the right sign in 8, and was off by 0.39 eV (72%) on average. The references are all one laboratory's, from growth that may not have reached equilibrium, and no compound was checked.", "On our structures, mostly of non-metals, VASP's single points repeated 133 of r²SCAN+rVV10's barriers to 0.008 eV on average (1% of their mean size), and 159 reaction energies to 0.012 eV (1%). A finer k-mesh moved such values by under 0.01 eV on average (under 1%), and by 0.17 eV at most.", "Segregation energies can depend more on the k-mesh than that average, where the dopant gives a carrier. A dopant can also give its carrier to the surface's own states, and its energy then needn't have levelled off by the deep reference's layer.", "Energies are electronic ones, extrapolated to no smearing, with no zero-point, thermal or entropy terms and no spin–orbit coupling. They hold for this slab and coverage, and the slab's size wasn't varied for this case."], "doubts": ["Some of these results are doubtful; see the notes after them."], "values": [{"quantity": "segregation energy to the top atomic layer, with further reactions", "definition": "The neutral slab's energy with the S atom there, less that with it in the ninth atomic layer, so it's negative where the shallower site is favoured. There is one S atom to 236 Å² of the face, so neither state is the dilute bulk's. In a covered site the S atom starts bonded to that site's Cl. It isn't that of the equation as written, since other bonds have changed too (in the state “S in the top atomic layer”, Si23–Cl271 formed, and S11–Cl271 parted).", "eV": {"r²SCAN+rVV10": -1.4, "HSE06-D3(BJ)": -1.57, "rev-vdW-DF2": -1.21, "RPBE": -1.02}, "agreement": "The slab's 3 methods with dispersion agree on the sign, and span 0.36 eV, or 26% of r²SCAN+rVV10's value. RPBE, without dispersion, has the same sign as r²SCAN+rVV10."}, {"quantity": "segregation energy to the second atomic layer", "definition": "The neutral slab's energy with the S atom there, less that with it in the ninth atomic layer, so it's negative where the shallower site is favoured. There is one S atom to 236 Å² of the face, so neither state is the dilute bulk's. In a covered site the S atom starts bonded to that site's Cl.", "eV": {"r²SCAN+rVV10": -0.31, "HSE06-D3(BJ)": -0.47, "rev-vdW-DF2": -0.19, "RPBE": -0.18}, "agreement": "The slab's 3 methods with dispersion agree on the sign, and span 0.28 eV, or 90% of r²SCAN+rVV10's value. RPBE, without dispersion, has the same sign as r²SCAN+rVV10."}, {"quantity": "segregation energy to the third atomic layer (between the dimer rows)", "definition": "As for the value before, at this site.", "eV": {"r²SCAN+rVV10": 0.15, "HSE06-D3(BJ)": 0.18, "rev-vdW-DF2": 0.11, "RPBE": 0.09}, "agreement": "The slab's 3 methods with dispersion agree on the sign, and span 0.07 eV, or 47% of r²SCAN+rVV10's value. RPBE, without dispersion, has the same sign as r²SCAN+rVV10."}, {"quantity": "segregation energy to the third atomic layer (under a dimer row)", "definition": "As for the value before, at this site.", "eV": {"r²SCAN+rVV10": -0.32, "HSE06-D3(BJ)": -0.43, "rev-vdW-DF2": -0.26, "RPBE": -0.17}, "agreement": "The slab's 3 methods with dispersion agree on the sign, and span 0.17 eV, or 53% of r²SCAN+rVV10's value. RPBE, without dispersion, has the same sign as r²SCAN+rVV10."}, {"quantity": "segregation energy to the fourth atomic layer (between the dimer rows)", "definition": "As for the value before, at this site.", "eV": {"r²SCAN+rVV10": 0.04, "HSE06-D3(BJ)": 0.08, "rev-vdW-DF2": 0.01, "RPBE": 0.0}, "agreement": "The slab's 3 methods with dispersion agree on the sign, and span 0.07 eV."}, {"quantity": "segregation energy to the fourth atomic layer (under a dimer row)", "definition": "As for the value before, at this site.", "eV": {"r²SCAN+rVV10": -0.11, "HSE06-D3(BJ)": -0.13, "rev-vdW-DF2": -0.1, "RPBE": -0.1}, "agreement": "The slab's 3 methods with dispersion agree on the sign, and span 0.03 eV, or 27% of r²SCAN+rVV10's value. RPBE, without dispersion, has the same sign as r²SCAN+rVV10."}, {"quantity": "segregation energy to the sixth atomic layer", "definition": "As for the value before, at this site.", "eV": {"r²SCAN+rVV10": 0.0, "HSE06-D3(BJ)": -0.02, "rev-vdW-DF2": 0.0, "RPBE": 0.0}, "agreement": "The slab's 3 methods with dispersion span 0.02 eV."}, {"quantity": "segregation energy to the top atomic layer, with that site's Cl gone to the gas as ½ Cl₂", "definition": "The energy of the slab with a bare S atom in its top layer and of half a Cl₂ molecule, less that of the wholly covered slab with the S atom in the ninth atomic layer.", "eV": {"r²SCAN+rVV10": 0.39, "HSE06-D3(BJ)": 0.23, "rev-vdW-DF2": 0.45, "RPBE": 0.06}, "agreement": "The slab's 3 methods with dispersion agree on the sign, and span 0.22 eV, or 56% of r²SCAN+rVV10's value. RPBE, without dispersion, has the same sign as r²SCAN+rVV10."}], "notes": ["HSE06-D3(BJ)'s values are less sure, since the program warned of the state “S in the second atomic layer” and the state “S in the top atomic layer, without that site's Cl” (dispersion reference change, gap may close)."], "states": {"about": "All of these are r²SCAN+rVV10's, unless a key names another method. An atom's number is its place in the cell, and a bonded neighbour is any atom within about 1.3 times the sum of the covalent radii, which at a saddle can be a mere contact. Bader's charges are left out where their basins were doubtful, and on a slab with covalent bonds between like atoms, where their signs can mislead. Löwdin's are on another scale, and are too positive by the electrons that their orbitals miss, as their mean shows. Atoms' moments are Hirshfeld's. A slab's gap and edges are those of the whole thin slab at its k-points, surface states and underside included, so they aren't the material's own. Those points omit Γ, so they can overstate even the slab's gap, and serve only to compare states. Where a molecule has no bound empty level, its LUMO is a state of its box. The dipole is the whole cell's, and is positive where its positive end is on top.", "each": [{"state": "S in the top atomic layer", "formula": "Si₂₂₃H₃₂SCl₁₆", "forms_relaxed_by_dft": 1, "bonded_neighbours_Å": {"S11": "Si12 2.25, Si27 2.25, Si23 2.50"}, "loewdin_charges_e": {"S11": -0.14, "mean of all atoms": 0.04}, "gap_eV": {"r²SCAN+rVV10": 1.29, "HSE06-D3(BJ)": 1.71}, "band_edges_from_the_vacuum_eV": {"r²SCAN+rVV10": {"highest_filled": -6.06, "lowest_empty": -4.77}, "HSE06-D3(BJ)": {"highest_filled": -6.37, "lowest_empty": -4.66}}, "dipole_e_Å": -1.18, "positions_Å": "S11 8.61 7.87 24.47; Si12 10.86 7.76 24.36; Si23 7.59 5.79 23.55; Si27 7.92 9.61 23.22"}, {"state": "S in the second atomic layer", "formula": "Si₂₂₃H₃₂SCl₁₆", "forms_relaxed_by_dft": 2, "bonded_neighbours_Å": {"S23": "Si39 2.26, Si11 2.35, Si7 2.35"}, "loewdin_charges_e": {"S23": -0.1, "mean of all atoms": 0.04}, "moments_muB": {"cell": 0.0, "Si38": 0.32}, "gap_eV": {"r²SCAN+rVV10": 0.25, "HSE06-D3(BJ)": 0.41}, "band_edges_from_the_vacuum_eV": {"r²SCAN+rVV10": {"highest_filled": -4.94, "lowest_empty": -4.7}, "HSE06-D3(BJ)": {"highest_filled": -5.0, "lowest_empty": -4.59}}, "dipole_e_Å": -1.07, "positions_Å": "Si7 8.61 3.76 24.48; Si11 8.61 7.77 24.48; S23 8.04 5.76 23.40; Si39 9.70 5.76 21.87"}, {"state": "S in the third atomic layer (between the dimer rows)", "formula": "Si₂₂₃H₃₂SCl₁₆", "forms_relaxed_by_dft": 2, "bonded_neighbours_Å": {"S38": "Si22 2.45, Si23 2.47, Si54 2.49, Si58 2.49"}, "loewdin_charges_e": {"S38": -0.09, "mean of all atoms": 0.04}, "gap_eV": {"r²SCAN+rVV10": 0.41, "HSE06-D3(BJ)": 0.57}, "band_edges_from_the_vacuum_eV": {"r²SCAN+rVV10": {"highest_filled": -5.12, "lowest_empty": -4.71}, "HSE06-D3(BJ)": {"highest_filled": -5.19, "lowest_empty": -4.62}}, "dipole_e_Å": -1.11, "positions_Å": "Si22 3.69 5.77 23.33; Si23 7.85 5.76 23.35; S38 5.76 5.77 22.02; Si54 5.76 3.75 20.56; Si58 5.76 7.78 20.55"}, {"state": "S in the third atomic layer (under a dimer row)", "formula": "Si₂₂₃H₃₂SCl₁₆", "forms_relaxed_by_dft": 2, "bonded_neighbours_Å": {"S39": "Si24 2.27, Si59 2.29, Si55 2.30"}, "loewdin_charges_e": {"S39": -0.1, "mean of all atoms": 0.04}, "gap_eV": {"r²SCAN+rVV10": 0.67, "HSE06-D3(BJ)": 0.92}, "band_edges_from_the_vacuum_eV": {"r²SCAN+rVV10": {"highest_filled": -5.59, "lowest_empty": -4.92}, "HSE06-D3(BJ)": {"highest_filled": -5.75, "lowest_empty": -4.83}}, "dipole_e_Å": -1.4, "positions_Å": "Si24 11.35 5.77 23.14; S39 9.63 5.77 21.66; Si55 9.64 3.84 20.41; Si59 9.64 7.69 20.41"}, {"state": "S in the fourth atomic layer (between the dimer rows)", "formula": "Si₂₂₃H₃₂SCl₁₆", "forms_relaxed_by_dft": 2, "bonded_neighbours_Å": {"S58": "Si74 2.46, Si75 2.47, Si42 2.50, Si38 2.52"}, "loewdin_charges_e": {"S58": -0.12, "mean of all atoms": 0.04}, "gap_eV": {"r²SCAN+rVV10": 0.38, "HSE06-D3(BJ)": 0.54}, "band_edges_from_the_vacuum_eV": {"r²SCAN+rVV10": {"highest_filled": -5.11, "lowest_empty": -4.73}, "HSE06-D3(BJ)": {"highest_filled": -5.17, "lowest_empty": -4.63}}, "dipole_e_Å": -1.12, "positions_Å": "Si38 5.76 5.67 22.14; Si42 5.76 9.69 22.13; S58 5.76 7.69 20.63; Si74 3.82 7.69 19.11; Si75 7.71 7.69 19.11"}, {"state": "S in the fourth atomic layer (under a dimer row)", "formula": "Si₂₂₃H₃₂SCl₁₆", "forms_relaxed_by_dft": 2, "bonded_neighbours_Å": {"S59": "Si76 2.42, Si75 2.42, Si43 2.43, Si39 2.44"}, "loewdin_charges_e": {"S59": -0.09, "mean of all atoms": 0.04}, "gap_eV": {"r²SCAN+rVV10": 0.33, "HSE06-D3(BJ)": 0.47}, "band_edges_from_the_vacuum_eV": {"r²SCAN+rVV10": {"highest_filled": -5.09, "lowest_empty": -4.76}, "HSE06-D3(BJ)": {"highest_filled": -5.13, "lowest_empty": -4.66}}, "dipole_e_Å": -1.16, "positions_Å": "Si39 9.61 5.66 21.82; Si43 9.61 9.71 21.82; S59 9.61 7.69 20.46; Si75 7.57 7.69 19.16; Si76 11.65 7.69 19.16"}, {"state": "S in the sixth atomic layer", "formula": "Si₂₂₃H₃₂SCl₁₆", "forms_relaxed_by_dft": 2, "bonded_neighbours_Å": {"S87": "Si102 2.38, Si71 2.42, Si75 2.42, Si103 2.64"}, "loewdin_charges_e": {"S87": -0.11, "mean of all atoms": 0.04}, "gap_eV": {"r²SCAN+rVV10": 0.32, "HSE06-D3(BJ)": 0.48}, "band_edges_from_the_vacuum_eV": {"r²SCAN+rVV10": {"highest_filled": -5.07, "lowest_empty": -4.75}, "HSE06-D3(BJ)": {"highest_filled": -5.12, "lowest_empty": -4.64}}, "dipole_e_Å": -1.13, "positions_Å": "Si71 7.59 3.78 19.25; Si75 7.59 7.75 19.26; S87 7.60 5.77 17.87; Si102 5.69 5.77 16.45; Si103 9.76 5.76 16.38"}, {"state": "S in the ninth atomic layer", "formula": "Si₂₂₃H₃₂SCl₁₆", "forms_relaxed_by_dft": 2, "bonded_neighbours_Å": {"S139": "Si122 2.42, Si155 2.44, Si151 2.44, Si123 2.54"}, "loewdin_charges_e": {"S139": -0.11, "mean of all atoms": 0.04}, "gap_eV": {"r²SCAN+rVV10": 0.33, "HSE06-D3(BJ)": 0.49}, "band_edges_from_the_vacuum_eV": {"r²SCAN+rVV10": {"highest_filled": -5.11, "lowest_empty": -4.78}, "HSE06-D3(BJ)": {"highest_filled": -5.15, "lowest_empty": -4.67}}, "dipole_e_Å": -1.23, "positions_Å": "Si122 5.70 7.69 15.13; Si123 9.74 7.68 15.24; S139 7.69 7.69 13.75; Si151 7.68 5.69 12.34; Si155 7.68 9.69 12.34"}, {"state": "S in the top atomic layer, without that site's Cl", "formula": "Si₂₂₃H₃₂SCl₁₅", "forms_relaxed_by_dft": 1, "bonded_neighbours_Å": {"S11": "Si12 2.31, Si23 2.32, Si27 2.34"}, "loewdin_charges_e": {"S11": -0.14, "mean of all atoms": 0.04}, "moments_muB": {"cell": 1.0}, "gap_eV": {"r²SCAN+rVV10": 0.14, "HSE06-D3(BJ)": 0.28}, "band_edges_from_the_vacuum_eV": {"r²SCAN+rVV10": {"highest_filled": -4.86, "lowest_empty": -4.71}, "HSE06-D3(BJ)": {"highest_filled": -4.89, "lowest_empty": -4.61}}, "dipole_e_Å": -1.06, "positions_Å": "S11 8.39 7.68 24.34; Si12 10.70 7.68 24.36; Si23 7.85 5.74 23.19; Si27 7.84 9.64 23.20"}, {"state": "Cl₂ in the gas", "formula": "Cl₂", "bonded_neighbours_Å": {"Cl1": "Cl2 1.99"}, "loewdin_charges_e": {"Cl1": 0.05, "mean of all atoms": 0.05}, "homo_lumo_gap_eV": {"r²SCAN+rVV10": 3.47, "HSE06-D3(BJ)": 4.75}}]}, "notes_on_the_results": {"doubts": ["As DFT relaxed the state “S in the top atomic layer”, Si23–Cl271 formed, and S11–Cl271 parted.", "The slab is bonded otherwise in the state “S in the top atomic layer” than in “S in the ninth atomic layer” (Si23–Cl271 formed, and S11–Cl271 parted), so the energy between them includes that rebuilding.", "The slab is bonded otherwise in the state “S in the third atomic layer (under a dimer row)” than in “S in the ninth atomic layer” (Si23–S39 parted), so the energy between them includes that rebuilding.", "In the state “S in the second atomic layer”, S23–Si38 has opened to 2.87 Å, so the dopant doesn't have all of that site's bonds."]}, "run_times": ["r²SCAN+rVV10 relaxation in our DFT code, with the learned potential PET-MAD choosing the steps, 17 runs (272 atoms): 109 to 2,104 s each on 16 vCPUs (AMD EPYC, Intel Xeon).", "r²SCAN+rVV10 single point in our DFT code, with a search for lower electronic states, 15 runs (271 to 272 atoms): 235 to 1,148 s each on 16 vCPUs (AMD EPYC, Intel Xeon).", "a run of our DFT code that needed more memory, 4 runs (271 to 272 atoms): 161 to 1,231 s each on 16 vCPUs (AMD EPYC, Intel Xeon).", "r²SCAN+rVV10 single point in our DFT code, with a search for lower electronic states, 3 runs (272 atoms): 356 to 483 s each on 32 vCPUs (AMD EPYC, Intel Xeon).", "r²SCAN+rVV10 relaxation in our DFT code, with the learned potential PET-MAD choosing the steps (271 atoms): 799 s on 32 vCPUs (Intel Xeon).", "r²SCAN+rVV10 relaxation of a molecule in our DFT code, with the learned potential PET-MAD choosing the steps (2 atoms): 25 s on 8 vCPUs (AMD EPYC).", "r²SCAN+rVV10 single point of a molecule in our DFT code, with a search for lower electronic states (2 atoms): 19 s on 8 vCPUs (AMD EPYC).", "rev-vdW-DF2 single point in our DFT code, with a search for lower electronic states, 9 runs (271 to 272 atoms): 156 to 2,750 s each on 16 vCPUs (AMD EPYC, Intel Xeon).", "RPBE single point in our DFT code, with a search for lower electronic states, 9 runs (271 to 272 atoms): 121 to 984 s each on 16 vCPUs (AMD EPYC, Intel Xeon).", "HSE06-D3(BJ) single point in our DFT code, with a search for lower electronic states, 9 runs (271 to 272 atoms): 40 to 63 s each on one H100.", "ωB97M-V single point in our DFT code, with a search for lower electronic states (272 atoms): 152 s on one H100.", "rev-vdW-DF2 single point of a molecule in our DFT code, with a search for lower electronic states (2 atoms): 15 s on 8 vCPUs (Intel Xeon).", "RPBE single point of a molecule in our DFT code, with a search for lower electronic states (2 atoms): 8 s on 8 vCPUs (Intel Xeon).", "HSE06-D3(BJ) single point of a molecule in our DFT code, with a search for lower electronic states (2 atoms): 13 s on 8 vCPUs (Intel Xeon).", "ωB97M-V single point of a molecule in our DFT code, with a search for lower electronic states (2 atoms): 32 s on 8 vCPUs (Intel Xeon)."]}